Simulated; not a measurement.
{"formula": "LiAuI6", "space_group": "P-1", "property": "spin–orbit splittings at the band edges", "method": {"name": "r²SCAN with spin–orbit coupling", "program": "dft", "known_error": "In our tests on 11 semiconductors with no atom heavier than tellurium, r²SCAN's split-off energies were typically 5% under the measured ones (in Carrier and Wei, arXiv:cond-mat/0403409), while its gaps are usually too narrow, and its spin splittings have had only one test against measurement (Sakano et al., arXiv:1205.3005)."}, "notes": ["The bands, and so the gap, were made self-consistent with spin–orbit coupling, with no atom moved.", "The crystal has an inversion, which with time reversal keeps every level twofold, so no band's spins are split.", "Coordinates of k are in the reciprocal axes of the conventional cell.", "The remaining notes are on the crystal's structure and ground state.", "With spin–orbit coupling a gap in r²SCAN+rVV10 is usually too narrow, so it needn't be nearer the real one than the gap without."], "caution": "The crystal's structure or ground state is in some doubt; see the notes after the results.", "structure": {"cell": {"a": 4.409, "b": 7.23, "c": 10.465, "alpha": 92.8, "beta": 96.11, "gamma": 95.4}, "sites": [["Li", "1a", 0, 0, 0], ["Au", "1e", 0.5, 0.5, 0], ["I", "2i", 0.0679, 0.31, 0.8332], ["I", "2i", 0.3986, 0.1123, 0.5935], ["I", "2i", 0.4875, 0.7869, 0.8486]], "relaxed_in": "r²SCAN+rVV10", "starting_structure": "a guess, made by putting other elements into another crystal's structure, and relaxing or resizing it with learned potentials"}, "values": {"r²SCAN_gap_without_the_coupling_eV": 0.98, "r²SCAN_gap_with_the_coupling_eV": 0.81, "valence_top_at": "near k = (0.33, −0.35, 0.13)", "conduction_bottom_at": "zone-boundary point k = (0, 0.5, 0)", "valence_spin_splitting_meV": 0, "valence_spin_splitting_coefficient_α_eV_Å": 0, "conduction_spin_splitting_meV": 0, "conduction_spin_splitting_coefficient_α_eV_Å": 0}, "ground_state": {"method": "r²SCAN+rVV10", "program": "dft", "energy_above_hull_meV_per_atom": 30, "magnetic_order": "none"}, "notes_on_the_results": {"notes": ["Without the coupling, neither edge is a threefold level that lies clear of the other bands, so no split-off energy is given.", "The remaining notes are on the crystal's structure and ground state.", "In our tests on compounds of Rh, Ir, Pd, Pt or Au with oxygen or a halogen, so narrow a gap in r²SCAN+rVV10 was typically 45 to 65% narrower than HSE06's, which may itself be too wide."]}, "run_times": {"this_property": ["r²SCAN single point (8 atoms, 30 k-points): 14 s on 4 vCPUs (Intel Xeon).", "r²SCAN single point (8 atoms, 126 k-points): 8 s on 16 vCPUs (Intel Xeon).", "r²SCAN single point with band energies (8 atoms, 30 k-points, bands at 86 k-points): 10 s on 16 vCPUs (Intel Xeon).", "r²SCAN single point with band energies, 2 runs (8 atoms, 30 k-points): 11 s (bands at 22 k-points) and 20 s (bands at 30 k-points) on 4 vCPUs (Intel Xeon).", "r²SCAN+SOC single point with band energies (8 atoms, 30 k-points, with a search for the band edges over many further k-points): 10 s on 16 vCPUs (Intel Xeon).", "Together these used 10 vCPU-minutes."]}}